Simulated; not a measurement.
{"formula": "Ti3Te4", "space_group": "C2/m", "property": "Raman spectrum", "method": {"name": "harmonic modes at Γ, from force constants by displacements in r²SCAN+rVV10", "program": "The DFT code, with our own scripts for the modes and their symmetries", "known_error": "In our tests on 8 metals, half of 23 measured Raman lines were met within 2.1%, but three were 13 to 15% off."}, "notes": ["Only a few kinds of bond are examined in naming a mode's motion, so it may also stretch others.", "The lines' areas aren't calculated.", "Scattering by magnons is left out.", "The k-points can move a metal's low modes far: in our tests a denser mesh raised one by half in one metal, and made a large imaginary one real in another.", "Wavevectors q are in the reciprocal axes of the conventional cell.", "The values leave out spin–orbit coupling.", "The remaining notes are on the crystal's structure and ground state.", "r²SCAN+rVV10 can give a metal moments that are too large, or that the real one lacks, and can choose the wrong order."], "caution": "Some of these results are doubtful; see the notes after them.", "structure": {"cell": {"a": 14.501, "b": 3.855, "c": 6.981, "beta": 117.95}, "sites": [["Ti", "2a", 0, 0, 0], ["Ti", "4i", 0.2505, 0, 0.298], ["Te", "4i", 0.1091, 0, 0.4516], ["Te", "4i", 0.3635, 0, 0.0312]], "relaxed_in": "r²SCAN+rVV10", "starting_structure": "a calculated one from the Materials Project"}, "values": {"lines_allowed_by_symmetry": 9, "strongest_line_cm-1": null, "strongest_line_percent_of_area": null, "strongest_line_efficiency_1e-9_per_cm_per_sr": null, "total_efficiency_1e-9_per_cm_per_sr": null, "lines": [{"frequency_cm-1": 72, "symmetry": "Bg", "kinetic_energy_and_motion": "Te 83%, Ti 17%"}, {"frequency_cm-1": 84, "symmetry": "Ag", "kinetic_energy_and_motion": "Te 89%"}, {"frequency_cm-1": 114, "symmetry": "Ag", "kinetic_energy_and_motion": "Te 87%"}, {"frequency_cm-1": 120, "symmetry": "Bg", "kinetic_energy_and_motion": "Te 99%"}, {"frequency_cm-1": 121, "symmetry": "Ag", "kinetic_energy_and_motion": "Te 95%"}, {"frequency_cm-1": 144, "symmetry": "Ag", "kinetic_energy_and_motion": "Te 97%"}, {"frequency_cm-1": 200, "symmetry": "Bg", "kinetic_energy_and_motion": "Ti 82%, Te 18%; stretches Ti–Te"}, {"frequency_cm-1": 229, "symmetry": "Ag", "kinetic_energy_and_motion": "Ti 84%, Te 16%; stretches Ti–Te"}, {"frequency_cm-1": 246, "symmetry": "Ag", "kinetic_energy_and_motion": "Ti 84%, Te 16%; stretches Ti–Te"}], "optical_modes_by_where_symmetry_allows_them": {"Raman": "6Ag + 3Bg", "infrared": "3Au + 6Bu"}}, "ground_state": {"method": "r²SCAN+rVV10", "program": "dft", "energy_above_hull_meV_per_atom": 0, "magnetic_order": "ferrimagnetic"}, "notes_on_the_results": {"notes": ["In frozen waves, with the same functional and other k-points, the mode nearest to the one at 72 cm⁻¹ lies at 83, so that frequency is doubtful.", "In r²SCAN+rVV10 the crystal has no gap, so any laser would be in resonance.", "Its harmonic spectrum, by frozen waves, has a mode of 238i cm⁻¹ at q = (1/2, 1/2, 1/2). Harmonic force constants are symmetric, but those from this crystal's frozen waves depart from that by up to 2.5 eV/Å², where under 0.01 is usual. So the waves' forces are unsound, perhaps because the electrons didn't keep one state as the atoms moved, and they don't show whether the crystal would distort. The same may have spoilt the numbers here. r²SCAN can invent an imaginary mode in a magnetic metal: in our test it gave a stable ferromagnet (hcp Co) a large one, in two programs."]}, "run_times": {"this_property": ["r²SCAN+rVV10 finite-difference Γ-point phonons with their ground state (7 atoms, 512 k-points, spin-polarised): 22 min on 16 vCPUs (AMD EPYC)."]}}